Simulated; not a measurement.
{"formula": "AgMgInSe3", "space_group": "Cm", "property": "surface energy and band edges", "of": {"face": "(1 1 0)", "terminations": ["Ag, with Se at 0.69 Å and Mg at 1.35 Å beneath it as cut", "Se, with In at 0.67 Å, Se at 1.34 Å and Mg at 1.98 Å beneath it as cut"]}, "method": {"name": "r²SCAN+rVV10 on a slab", "program": "dft"}, "notes": ["The cut breaks 4.9 Ag–Se (2.63 to 2.65 Å), 2.5 In–Se (2.64 Å) and 2.5 Mg–Se (2.56 Å) bonds per nm², for the two new faces together.", "The slab's two sides differ, so its energy and stress are their means, and any pair of numbers is in the order of the terminations.", "The slab is bare and stoichiometric. A learned potential (PET-OMat) chose its cut.", "The remaining notes are on the crystal's structure and ground state.", "r²SCAN+rVV10 puts Cu's and Ag's filled d levels too high, so such a compound's gap is typically 0.6 to 1.1 eV too narrow, and can close."], "caution": "Some of these results are doubtful; see the notes after them.", "structure": {"cell": {"a": 14.105, "b": 4.231, "c": 6.042, "beta": 115.62}, "sites": [["Ag", "2a", 0, 0, 0], ["Mg", "2a", 0.3367, 0, 0.3397], ["In", "2a", 0.6652, 0, 0.652], ["Se", "2a", 0.1716, 0, 0.9194], ["Se", "2a", 0.4973, 0, 0.2547], ["Se", "2a", 0.8312, 0, 0.5721]], "relaxed_in": "r²SCAN+rVV10", "starting_structure": "a calculated one, made by putting other elements into a structure from the Materials Project or the Crystallography Open Database and relaxing it with the learned potential PET-OMat", "slab": {"atoms": 36, "thickness_A": 24.1, "surface_cell": {"a": 6.04, "b": 7.34, "gamma": 65.9}}}, "values": {"mean_surface_energy_J_per_m2": null, "ionisation_energy_eV": null, "electron_affinity_eV": null}, "ground_state": {"method": "r²SCAN+rVV10", "program": "dft", "energy_above_hull_meV_per_atom": 26, "magnetic_order": "none"}, "notes_on_the_results": {"notes": ["As cut, the slab seems to have an electric field inside, from a polar cut or from charge that passes between its sides, and it wasn't relaxed. Another termination of this face needn't have one. Such a field tilts a slab's levels, and makes its energy depend on its thickness. So its figures are unreliable, and none is given as a value."], "on_the_method": {"known_error": "None applies, since it gives no value."}}, "run_times": {"this_property": ["The learned potential PET-OMat, first guess at the structure, which DFT may not use (6 atoms): 8 s on 4 vCPUs (Intel Xeon).", "The learned potential PET-OMat, screening and relaxations of candidate slabs, 5 runs (at most 128 atoms): from 30 s (1 face) to 3.2 min (15 faces) on 16 vCPUs, summing to 6.1 min.", "r²SCAN+rVV10 relaxation in a fixed cell, 2 runs (8 k-points, cell with vacuum, 6 steps): 45 s (30 atoms) and 99 s (48 atoms) on 16 vCPUs (AMD EPYC).", "r²SCAN+rVV10 single point, 28 runs: from 13 s (6 atoms, 240 k-points) to 6.6 min (72 atoms, 45 k-points, cell with vacuum) on 16 vCPUs (AMD EPYC), summing to 42 min.", "r²SCAN+rVV10 single point, 4 runs (6 atoms): from 21 s to 25 s (both of those: 196 k-points) on 4 vCPUs (AMD EPYC), summing to 93 s.", "r²SCAN+rVV10 single point with band energies (48 atoms, 15 k-points, bands at 17 k-points, cell with vacuum): 3.0 min on 16 vCPUs (AMD EPYC).", "r²SCAN+rVV10 single point with band energies (6 atoms, 135 k-points, bands at 1 k-point): 16 s on 4 vCPUs (AMD EPYC).", "HSE06 single point with band energies (6 atoms, 135 k-points, bands at 1 k-point): 39 s on 16 vCPUs (AMD EPYC).", "HSE06 single point (30 atoms, 6 k-points, cell with vacuum): 14 min on 16 vCPUs (AMD EPYC).", "Together these used 18 vCPU-hours.", "These runs were for 8 cuts of its faces together."]}}